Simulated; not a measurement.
{"series": "HfO2 with 2n Al on cation sites and n Mo on cation sites, in a cell of 32 formula units, stress-free", "what_changes": "the number n", "about": "These values are gathered from the members' own records, and the series may have further members that aren't given here. A pair of members is compared in the methods that have both. The methods disagree on it if two put it in opposite orders, each by more than any stated margin, and it's otherwise too close to tell if one is within that margin. Signs are counted likewise. A percentage is null where the mean size is within the margin. Agreement between methods doesn't show that they're right.", "quantities": [{"quantity": "the monoclinic (P2₁/c) phase's energy over the polar phase's, in meV per formula unit", "methods_and_checks": ["DFT, from structures that the learned potential PET-MAD proposed. Each semilocal functional has its own relaxations, and any other method is a single point on those of r²SCAN+rVV10. The nearest checks against measurements follow, for r²SCAN+rVV10. The tetragonal phase's energy over the monoclinic's at 0 K, against the heats of that change in hot HfO2 and ZrO2: 28% too high on 2 values (mark 30%); the change is 98% off. This missed our marks. Whether the dopants with which one lab found a high remanent polarisation (Y, La, Sr, Ba, Nd, Sm and Er) favour polar over monoclinic HfO2, at 6.25%, more than those with a low one (Al, Ga, In, Mg, Co and Ni): 42 of 42 pairs go the right way. This met our marks. The order within either group wasn't tested. Which way HfO2's phases move with more Y, Sr, Ba, Mg or Ce, against experiment: 5 of 6 go the right way. This met our marks. The wrong one is Mg's."], "members": [{"member": "n = 0 (Hf32O64)", "r²SCAN+rVV10": -44.2, "r²SCAN": -61.7, "PBEsol": -60.8, "LDA": -49.6, "HSE06": -69.3, "RPA@r²SCAN": -45.1}, {"member": "n = 1 (Hf29Al2MoO64)", "r²SCAN+rVV10": -40.3, "r²SCAN": -56.2, "PBEsol": -55.6, "LDA": -45.6, "HSE06": -64.9}, {"member": "n = 2 (Hf26Al4Mo2O64)", "r²SCAN+rVV10": -58.5, "r²SCAN": -70.1, "PBEsol": -70.9, "LDA": -64.5, "HSE06": -78.7}], "agreement": {"margin": 2.0, "all methods": {"on_each_member's_sign": {"agree": 3, "disagree": 0}, "on_each_pair's_order": {"agree": 3, "disagree": 0}}, "r²SCAN against r²SCAN+rVV10": {"on_each_member's_sign": {"agree": 3, "disagree": 0}, "on_each_pair's_order": {"agree": 3, "disagree": 0}, "mean_difference": -15.0, "mean_absolute_difference_as_percent_of_the_mean_size": 31.5, "mean_absolute_difference_in_changes_between_members_as_percent_of_their_mean_size": 32.4}, "PBEsol against r²SCAN+rVV10": {"on_each_member's_sign": {"agree": 3, "disagree": 0}, "on_each_pair's_order": {"agree": 3, "disagree": 0}, "mean_difference": -14.8, "mean_absolute_difference_as_percent_of_the_mean_size": 31.0, "mean_absolute_difference_in_changes_between_members_as_percent_of_their_mean_size": 23.1}, "LDA against r²SCAN+rVV10": {"on_each_member's_sign": {"agree": 3, "disagree": 0}, "on_each_pair's_order": {"agree": 3, "disagree": 0}, "mean_difference": -5.57, "mean_absolute_difference_as_percent_of_the_mean_size": 11.7, "mean_absolute_difference_in_changes_between_members_as_percent_of_their_mean_size": 3.8}, "HSE06 against r²SCAN+rVV10": {"on_each_member's_sign": {"agree": 3, "disagree": 0}, "on_each_pair's_order": {"agree": 3, "disagree": 0}, "mean_difference": -23.3, "mean_absolute_difference_as_percent_of_the_mean_size": 48.9, "mean_absolute_difference_in_changes_between_members_as_percent_of_their_mean_size": 26.9}}}, {"quantity": "the tetragonal (P4₂/nmc) phase's energy over the polar phase's, in meV per formula unit", "methods_and_checks": ["DFT, from structures that the learned potential PET-MAD proposed. Each semilocal functional has its own relaxations, and any other method is a single point on those of r²SCAN+rVV10. The nearest checks against measurements follow, for r²SCAN+rVV10. The tetragonal phase's energy over the monoclinic's at 0 K, against the heats of that change in hot HfO2 and ZrO2: 28% too high on 2 values (mark 30%); the change is 98% off. This missed our marks. Whether the dopants with which one lab found a high remanent polarisation (Y, La, Sr, Ba, Nd, Sm and Er) favour polar over monoclinic HfO2, at 6.25%, more than those with a low one (Al, Ga, In, Mg, Co and Ni): 42 of 42 pairs go the right way. This met our marks. The order within either group wasn't tested. Which way HfO2's phases move with more Y, Sr, Ba, Mg or Ce, against experiment: 5 of 6 go the right way. This met our marks. The wrong one is Mg's."], "members": [{"member": "n = 0 (Hf32O64)", "r²SCAN+rVV10": 81.3, "r²SCAN": 82.7, "PBEsol": 75.3, "LDA": 68.3, "HSE06": 77.2, "RPA@r²SCAN": 74.4}, {"member": "n = 1 (Hf29Al2MoO64)", "note": "Its own record lists a doubt. The cell that is listed as tetragonal is so only on average. It has distorted with the cell's own period, and only 41% of the Hf and Zr that could have eight bonds keep them. An undistorted tetragonal phase would lie higher.", "r²SCAN+rVV10": 17.8, "r²SCAN": 11.0, "PBEsol": 17.2, "LDA": 20.1, "HSE06": 4.0}, {"member": "n = 2 (Hf26Al4Mo2O64)", "note": "Its own record lists a doubt. The cell that is listed as tetragonal is so only on average. It has distorted with the cell's own period, and only 50% of the Hf and Zr that could have eight bonds keep them. An undistorted tetragonal phase would lie higher.", "r²SCAN+rVV10": -37.9, "r²SCAN": -36.8, "PBEsol": -34.5, "LDA": -37.7, "HSE06": -41.5}], "agreement": {"margin": 2.0, "all methods": {"on_each_member's_sign": {"agree": 3, "disagree": 0}, "on_each_pair's_order": {"agree": 3, "disagree": 0}}, "r²SCAN against r²SCAN+rVV10": {"on_each_member's_sign": {"agree": 3, "disagree": 0}, "on_each_pair's_order": {"agree": 3, "disagree": 0}, "mean_difference": -1.43, "mean_absolute_difference_as_percent_of_the_mean_size": 6.8, "mean_absolute_difference_in_changes_between_members_as_percent_of_their_mean_size": 6.9}, "PBEsol against r²SCAN+rVV10": {"on_each_member's_sign": {"agree": 3, "disagree": 0}, "on_each_pair's_order": {"agree": 3, "disagree": 0}, "mean_difference": -1.07, "mean_absolute_difference_as_percent_of_the_mean_size": 7.3, "mean_absolute_difference_in_changes_between_members_as_percent_of_their_mean_size": 7.9}, "LDA against r²SCAN+rVV10": {"on_each_member's_sign": {"agree": 3, "disagree": 0}, "on_each_pair's_order": {"agree": 3, "disagree": 0}, "mean_difference": -3.5, "mean_absolute_difference_as_percent_of_the_mean_size": 11.3, "mean_absolute_difference_in_changes_between_members_as_percent_of_their_mean_size": 12.8}, "HSE06 against r²SCAN+rVV10": {"on_each_member's_sign": {"agree": 3, "disagree": 0}, "on_each_pair's_order": {"agree": 3, "disagree": 0}, "mean_difference": -7.17, "mean_absolute_difference_as_percent_of_the_mean_size": 15.7, "mean_absolute_difference_in_changes_between_members_as_percent_of_their_mean_size": 8.6}}}, {"quantity": "the polar phase's gap, in eV", "methods_and_checks": ["DFT, from structures that the learned potential PET-MAD proposed. Each semilocal functional has its own relaxations, and any other method is a single point on those of r²SCAN+rVV10. The gap counts a defect's level. The nearest checks against measurements follow. The HSE06 gap, against a film of Hf0.5Zr0.5O2: 6% too high on 1 value (mark 10%). This met our marks."], "members": [{"member": "n = 0 (Hf32O64)", "r²SCAN+rVV10": 4.98, "r²SCAN": 4.98, "PBEsol": 4.38, "LDA": 4.37, "HSE06": 6.14, "G₀W₀@r²SCAN": 6.47}, {"member": "n = 1 (Hf29Al2MoO64)", "r²SCAN+rVV10": 2.18, "r²SCAN": 2.2, "PBEsol": 1.92, "LDA": 1.92, "HSE06": 3.19}, {"member": "n = 2 (Hf26Al4Mo2O64)", "r²SCAN+rVV10": 2.05, "r²SCAN": 2.13, "PBEsol": 1.79, "LDA": 1.66, "HSE06": 3.04}], "agreement": {"margin": 0.03, "all methods": {"on_each_member's_sign": {"agree": 3, "disagree": 0}, "on_each_pair's_order": {"agree": 3, "disagree": 0}}, "r²SCAN against r²SCAN+rVV10": {"on_each_member's_sign": {"agree": 3, "disagree": 0}, "on_each_pair's_order": {"agree": 3, "disagree": 0}, "mean_difference": 0.0333, "mean_absolute_difference_as_percent_of_the_mean_size": 1.1, "mean_absolute_difference_in_changes_between_members_as_percent_of_their_mean_size": 2.7}, "PBEsol against r²SCAN+rVV10": {"on_each_member's_sign": {"agree": 3, "disagree": 0}, "on_each_pair's_order": {"agree": 3, "disagree": 0}, "mean_difference": -0.373, "mean_absolute_difference_as_percent_of_the_mean_size": 12.2, "mean_absolute_difference_in_changes_between_members_as_percent_of_their_mean_size": 11.6}, "LDA against r²SCAN+rVV10": {"on_each_member's_sign": {"agree": 3, "disagree": 0}, "on_each_pair's_order": {"agree": 3, "disagree": 0}, "mean_difference": -0.42, "mean_absolute_difference_as_percent_of_the_mean_size": 13.7, "mean_absolute_difference_in_changes_between_members_as_percent_of_their_mean_size": 11.9}, "HSE06 against r²SCAN+rVV10": {"on_each_member's_sign": {"agree": 3, "disagree": 0}, "on_each_pair's_order": {"agree": 3, "disagree": 0}, "mean_difference": 1.05, "mean_absolute_difference_as_percent_of_the_mean_size": 34.3, "mean_absolute_difference_in_changes_between_members_as_percent_of_their_mean_size": 5.8}}}, {"quantity": "the barrier to uniform reversal by the tetragonal structure, in meV per formula unit", "methods_and_checks": ["DFT, from structures that the learned potential PET-MAD proposed. Each semilocal functional has its own relaxations, and any other method is a single point on those of r²SCAN+rVV10. A barrier is its top over the starting state, so it leaves out the larger climb from any lower structure on the way. Barriers have no measured values. The nearest checks against measurements follow, for r²SCAN+rVV10. The steepest slope of a uniform reversal's energy against its polarisation, on the route where it's least, against the coercive fields along c of (111) HfO2 films with Ce, Y or Zr: 7.7 times as large on 5 values (mark 50%). This missed our marks. Films switch by nuclei and moving walls."], "members": [{"member": "n = 0 (Hf32O64)", "r²SCAN+rVV10": 85.6, "r²SCAN": 84.6, "PBEsol": 79.8, "LDA": 78.9, "HSE06": 80.2, "RPA@r²SCAN": 83.9}, {"member": "n = 1 (Hf29Al2MoO64)", "r²SCAN+rVV10": 45.8, "r²SCAN": 40.8, "PBEsol": 47.1, "LDA": 48.3, "HSE06": 35.9}, {"member": "n = 2 (Hf26Al4Mo2O64)", "note": "Its own record lists a doubt. In r²SCAN, the reversed state of the route by the tetragonal structure relaxed to a structure nearer to the tetragonal phase. In r²SCAN+rVV10 the band by the tetragonal structure passes through a structure 25 meV per formula unit below both polar states. The barrier that is given counts from the start, and the climb out of that structure is larger.", "r²SCAN+rVV10": 17.2, "PBEsol": 18.3, "LDA": 27.3, "HSE06": 8.3}], "agreement": {"margin": 2.0, "all methods": {"on_each_member's_sign": {"agree": 3, "disagree": 0}, "on_each_pair's_order": {"agree": 3, "disagree": 0}}, "PBEsol against r²SCAN+rVV10": {"on_each_member's_sign": {"agree": 3, "disagree": 0}, "on_each_pair's_order": {"agree": 3, "disagree": 0}, "mean_difference": -1.13, "mean_absolute_difference_as_percent_of_the_mean_size": 5.5, "mean_absolute_difference_in_changes_between_members_as_percent_of_their_mean_size": 10.4}, "LDA against r²SCAN+rVV10": {"on_each_member's_sign": {"agree": 3, "disagree": 0}, "on_each_pair's_order": {"agree": 3, "disagree": 0}, "mean_difference": 1.97, "mean_absolute_difference_as_percent_of_the_mean_size": 13.0, "mean_absolute_difference_in_changes_between_members_as_percent_of_their_mean_size": 24.6}, "HSE06 against r²SCAN+rVV10": {"on_each_member's_sign": {"agree": 3, "disagree": 0}, "on_each_pair's_order": {"agree": 3, "disagree": 0}, "mean_difference": -8.07, "mean_absolute_difference_as_percent_of_the_mean_size": 16.3, "mean_absolute_difference_in_changes_between_members_as_percent_of_their_mean_size": 6.6}, "r²SCAN against r²SCAN+rVV10": {"on_each_member's_sign": {"agree": 2, "disagree": 0}, "on_each_pair's_order": {"agree": 1, "disagree": 0}, "mean_difference": -3.0, "mean_absolute_difference_as_percent_of_the_mean_size": 4.6, "mean_absolute_difference_in_changes_between_members_as_percent_of_their_mean_size": 10.1}}}, {"quantity": "the barrier to uniform reversal across the cation planes, in meV per formula unit", "methods_and_checks": ["DFT, from structures that the learned potential PET-MAD proposed. Each semilocal functional has its own relaxations, and any other method is a single point on those of r²SCAN+rVV10. A barrier is its top over the starting state, so it leaves out the larger climb from any lower structure on the way. Barriers have no measured values. The nearest checks against measurements follow, for r²SCAN+rVV10. The steepest slope of a uniform reversal's energy against its polarisation, on the route where it's least, against the coercive fields along c of (111) HfO2 films with Ce, Y or Zr: 7.7 times as large on 5 values (mark 50%). This missed our marks. Films switch by nuclei and moving walls."], "members": [{"member": "n = 0 (Hf32O64)", "r²SCAN+rVV10": 167.7, "r²SCAN": 182.0, "PBEsol": 170.5, "LDA": 166.2, "HSE06": 200.1, "RPA@r²SCAN": 180.2}, {"member": "n = 1 (Hf29Al2MoO64)", "r²SCAN+rVV10": 159.7, "r²SCAN": 172.7, "PBEsol": 159.7, "LDA": 155.4, "HSE06": 186.8}, {"member": "n = 2 (Hf26Al4Mo2O64)", "r²SCAN+rVV10": 174.2, "r²SCAN": 193.4, "PBEsol": 170.8, "LDA": 154.6, "HSE06": 211.3}], "agreement": {"margin": 2.0, "all methods": {"on_each_member's_sign": {"agree": 3, "disagree": 0}, "on_each_pair's_order": {"agree": 1, "disagree": 1, "too_close_to_tell": 1}}, "r²SCAN against r²SCAN+rVV10": {"on_each_member's_sign": {"agree": 3, "disagree": 0}, "on_each_pair's_order": {"agree": 3, "disagree": 0}, "mean_difference": 15.5, "mean_absolute_difference_as_percent_of_the_mean_size": 9.3, "mean_absolute_difference_in_changes_between_members_as_percent_of_their_mean_size": 42.8}, "PBEsol against r²SCAN+rVV10": {"on_each_member's_sign": {"agree": 3, "disagree": 0}, "on_each_pair's_order": {"agree": 2, "disagree": 0, "too_close_to_tell": 1}, "mean_difference": -0.2, "mean_absolute_difference_as_percent_of_the_mean_size": 1.2, "mean_absolute_difference_in_changes_between_members_as_percent_of_their_mean_size": 42.8}, "LDA against r²SCAN+rVV10": {"on_each_member's_sign": {"agree": 3, "disagree": 0}, "on_each_pair's_order": {"agree": 1, "disagree": 1, "too_close_to_tell": 1}, "mean_difference": -8.47, "mean_absolute_difference_as_percent_of_the_mean_size": 5.1, "mean_absolute_difference_in_changes_between_members_as_percent_of_their_mean_size": 124.8}, "HSE06 against r²SCAN+rVV10": {"on_each_member's_sign": {"agree": 3, "disagree": 0}, "on_each_pair's_order": {"agree": 3, "disagree": 0}, "mean_difference": 32.2, "mean_absolute_difference_as_percent_of_the_mean_size": 19.3, "mean_absolute_difference_in_changes_between_members_as_percent_of_their_mean_size": 69.0}}}, {"quantity": "the barrier on the lowest free path found, in meV per formula unit", "methods_and_checks": ["DFT, from structures that the learned potential PET-MAD proposed. Each semilocal functional has its own relaxations, and any other method is a single point on those of r²SCAN+rVV10. A barrier is its top over the starting state, so it leaves out the larger climb from any lower structure on the way. On a free path the rows of atoms needn't reverse in step, so its barrier depends on the cell's size. The main method is r²SCAN+rVV10. The other methods have only the saddle that is highest in the main one. Barriers have no measured values. The nearest checks against measurements follow, for r²SCAN+rVV10. The steepest slope of a uniform reversal's energy against its polarisation, on the route where it's least, against the coercive fields along c of (111) HfO2 films with Ce, Y or Zr: 7.7 times as large on 5 values (mark 50%). This missed our marks. Films switch by nuclei and moving walls."], "members": [{"member": "n = 0 (Hf32O64)", "r²SCAN+rVV10": 60.9, "r²SCAN": 65.4, "PBEsol": 60.0, "LDA": 59.7}, {"member": "n = 1 (Hf29Al2MoO64)", "note": "Its own record lists a doubt. The free path's top lies at 0.60 eV a cell in PET-MAD and 1.16 in r²SCAN+rVV10, where an atom has moved 0.22 Å from the path. So the search is a poor guide here, and it wasn't tested that this saddle still joins the two states.", "r²SCAN+rVV10": 36.1, "PBEsol": 35.8, "LDA": 39.7}, {"member": "n = 2 (Hf26Al4Mo2O64)", "note": "Its own record lists a doubt. In PET-MAD the free path passes through a structure 24 meV per formula unit below both polar states. The barrier that is given counts from the start, and the climb out of that structure is larger. The structure found as the free path's top lies no higher than an end of its path in HSE06 (-1.1 meV per formula unit), so it's no top there, and isn't given as a barrier. r²SCAN+rVV10 found no saddle near the free path's top, which was only relaxed across PET-MAD's path, and wasn't relaxed in other functionals.", "r²SCAN+rVV10": 4.9}]}, {"quantity": "the polarisation that reverses by the tetragonal structure, in μC/cm²", "methods_and_checks": ["DFT, from structures that the learned potential PET-MAD proposed. Each semilocal functional has its own relaxations, and any other method is a single point on those of r²SCAN+rVV10. The nearest checks against measurements follow, for r²SCAN+rVV10. The polarisation by the tetragonal route, against spontaneous ones inferred from Y-doped HfO2 films: 12% off on 3 values (mark 20%). This met our marks. That polarisation, against √3 times the remanent one of (111) HfO2 films with Ce, Y or Zr: 2.1 times as large on 5 values (mark 20%); the changes are 46% off; 2 of 2 go the right way. This missed our marks. A remanent value counts only the part of a film that is polar and switches."], "members": [{"member": "n = 0 (Hf32O64)", "r²SCAN+rVV10": 53.9, "r²SCAN": 52.2, "PBEsol": 54.4, "LDA": 56.9}, {"member": "n = 1 (Hf29Al2MoO64)", "r²SCAN+rVV10": 48.4, "r²SCAN": 43.7, "PBEsol": 49.0, "LDA": 52.5}, {"member": "n = 2 (Hf26Al4Mo2O64)", "note": "Its own record lists a doubt. In r²SCAN, the reversed state of the route by the tetragonal structure relaxed to a structure nearer to the tetragonal phase.", "r²SCAN+rVV10": 39.0, "PBEsol": 40.2, "LDA": 47.2}], "agreement": {"margin": 0.3, "all methods": {"on_each_member's_sign": {"agree": 3, "disagree": 0}, "on_each_pair's_order": {"agree": 3, "disagree": 0}}, "PBEsol against r²SCAN+rVV10": {"on_each_member's_sign": {"agree": 3, "disagree": 0}, "on_each_pair's_order": {"agree": 3, "disagree": 0}, "mean_difference": 0.767, "mean_absolute_difference_as_percent_of_the_mean_size": 1.6, "mean_absolute_difference_in_changes_between_members_as_percent_of_their_mean_size": 4.7}, "LDA against r²SCAN+rVV10": {"on_each_member's_sign": {"agree": 3, "disagree": 0}, "on_each_pair's_order": {"agree": 3, "disagree": 0}, "mean_difference": 5.1, "mean_absolute_difference_as_percent_of_the_mean_size": 10.8, "mean_absolute_difference_in_changes_between_members_as_percent_of_their_mean_size": 34.9}, "r²SCAN against r²SCAN+rVV10": {"on_each_member's_sign": {"agree": 2, "disagree": 0}, "on_each_pair's_order": {"agree": 1, "disagree": 0}, "mean_difference": -3.2, "mean_absolute_difference_as_percent_of_the_mean_size": 6.3, "mean_absolute_difference_in_changes_between_members_as_percent_of_their_mean_size": 54.5}}}, {"quantity": "the polarisation that reverses across the cation planes, in μC/cm²", "methods_and_checks": ["DFT, from structures that the learned potential PET-MAD proposed. Each semilocal functional has its own relaxations, and any other method is a single point on those of r²SCAN+rVV10. The nearest checks against measurements follow, for r²SCAN+rVV10. The polarisation by the tetragonal route, against spontaneous ones inferred from Y-doped HfO2 films: 12% off on 3 values (mark 20%). This met our marks. That polarisation, against √3 times the remanent one of (111) HfO2 films with Ce, Y or Zr: 2.1 times as large on 5 values (mark 20%); the changes are 46% off; 2 of 2 go the right way. This missed our marks. A remanent value counts only the part of a film that is polar and switches."], "members": [{"member": "n = 0 (Hf32O64)", "r²SCAN+rVV10": 68.2, "r²SCAN": 69.3, "PBEsol": 67.7, "LDA": 67.4}, {"member": "n = 1 (Hf29Al2MoO64)", "r²SCAN+rVV10": 76.9, "r²SCAN": 80.7, "PBEsol": 76.3, "LDA": 73.0}, {"member": "n = 2 (Hf26Al4Mo2O64)", "r²SCAN+rVV10": 81.7, "r²SCAN": 85.1, "PBEsol": 80.9, "LDA": 77.8}], "agreement": {"margin": 0.3, "all methods": {"on_each_member's_sign": {"agree": 3, "disagree": 0}, "on_each_pair's_order": {"agree": 3, "disagree": 0}}, "r²SCAN against r²SCAN+rVV10": {"on_each_member's_sign": {"agree": 3, "disagree": 0}, "on_each_pair's_order": {"agree": 3, "disagree": 0}, "mean_difference": 2.77, "mean_absolute_difference_as_percent_of_the_mean_size": 3.7, "mean_absolute_difference_in_changes_between_members_as_percent_of_their_mean_size": 20.0}, "PBEsol against r²SCAN+rVV10": {"on_each_member's_sign": {"agree": 3, "disagree": 0}, "on_each_pair's_order": {"agree": 3, "disagree": 0}, "mean_difference": -0.633, "mean_absolute_difference_as_percent_of_the_mean_size": 0.8, "mean_absolute_difference_in_changes_between_members_as_percent_of_their_mean_size": 2.2}, "LDA against r²SCAN+rVV10": {"on_each_member's_sign": {"agree": 3, "disagree": 0}, "on_each_pair's_order": {"agree": 3, "disagree": 0}, "mean_difference": -2.87, "mean_absolute_difference_as_percent_of_the_mean_size": 3.8, "mean_absolute_difference_in_changes_between_members_as_percent_of_their_mean_size": 23.0}}}]}